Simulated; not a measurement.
{"formula": "CoSO4", "space_group": "Cmcm", "property": "band gap and magnetic moments under pressure", "method": {"name": "r²SCAN+U (U = 2.3 eV on Co), from cells of slightly less and more volume with the shape and atoms relaxed, at 0 K", "program": "dft", "known_error": "In our tests of r²SCAN on nine mostly stiff crystals without moments, the gap's dE/d ln V was on average 1.0 eV from the measured one and its dE/dP 7 meV per GPa, though a soft crystal's error per GPa can be many times that, and those tests say nothing of a magnet's slopes."}, "notes": ["The remaining notes are on the crystal's structure and ground state.", "In our tests on oxides, the gap in r²SCAN with a U missed measured ones by 0.5 eV on average, and was about as often too wide as too narrow.", "r²SCAN+U can choose the wrong magnetic order, or give one to a crystal that really has none."], "caution": "Some of these results are doubtful; see the notes after them.", "values": {"gap_slope_with_pressure_meV_per_GPa": -2.9, "gap_slope_with_log_volume_eV": 0.22, "least_direct_gap_slope_with_log_volume_eV": 0.21, "log_moment_slope_with_log_volume": 0.01, "hydrostatic_bulk_modulus_GPa": 77.5}, "structure": {"cell": {"a": 5.19, "b": 7.905, "c": 6.536}, "sites": [["Co", "4a", 0, 0, 0], ["S", "4c", 0, 0.3508, 0.25], ["O", "8f", 0, 0.2503, 0.0624], ["O", "8g", 0.2348, 0.4616, 0.25]], "relaxed_in": "r²SCAN+U (U = 2.3 eV on Co)", "starting_structure": "a calculated one from the Materials Project"}, "ground_state": {"method": "r²SCAN+U", "program": "dft", "energy_above_hull_meV_per_atom": 0, "band_gap_eV": 3.64, "magnetic_order": "antiferromagnetic"}, "notes_on_the_results": {"notes": ["With 2% less and more volume (steps of 0.02 in ln V), and the shape and atoms relaxed, in the same magnetic order, the pressure changes by +1.63 and −1.48 GPa, which is a bulk modulus of 77.5 GPa. Each 1% of volume changes a by 0.08%, b by 0.40% and c by 0.52%.", "The r²SCAN+U gap changes by −5 meV when squeezed and by +4 meV when stretched, so dE/d ln V is 0.22 eV and dE/dP is −2.9 meV per GPa.", "The gap stays direct, so the least direct gap has nearly the same slope.", "The integral of the spin density's size, which is 0.50 μB per atom, changes by −0.03% when squeezed and by +0.02% when stretched, so d ln m/d ln V is 0.01.", "A slope of under 1 eV in the volume is within the method's error, so even its sign is unsure."]}, "run_times": {"this_property": ["r²SCAN+U relaxation in a fixed cell, 6 runs (24 atoms, 144 k-points, spin-polarised): from 18 s (1 step) to 35 s (5 steps) on 16 vCPUs (AMD EPYC), summing to 2.8 min.", "r²SCAN+U single point with band energies, 3 runs (24 atoms, 144 k-points, bands at 47 k-points, spin-polarised): 19 to 27 s each on 16 vCPUs (AMD EPYC), summing to 71 s.", "Together these used 64 vCPU-minutes."]}}